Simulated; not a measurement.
{"formula": "HfNb2Co9", "space_group": "R-3m", "property": "magnetic ground state among collinear orders", "method": {"name": "r²SCAN", "program": "dft", "known_error": "On metals of V to Ni other than oxides and halides in our tests, it told rightly whether a magnet has a net moment or is an antiferromagnet in 82 of 96, made strong magnets' net moments 14% too large on average, and gave moments to 13 of 22 that have no magnetic order. Its competing phases and elements may have used any of our builds. Put on one zero, their energies agreed within 0.13 meV per atom in nine of ten, but about one magnetic run in fifty ended in another state."}, "notes": ["The moments are spins alone, and a site's is that within a sphere whose radius is about 0.4 of its atom's shortest bond.", "A label such as Co1 counts that element's sites, in the structure's order.", "The values with spin–orbit coupling rest on a further run, with no atom moved and the spins started along c. All the others leave it out.", "Moments that are too large can reverse the polarisation's sign, as they do in iron.", "r²SCAN puts the magnetic metals Cr, Fe and Co too low in energy beside many of their compounds, so one that has been made can seem unstable, most of all where that element is among its competing phases.", "In our tests r²SCAN made most magnetic metals' net moments too large, a few by over half. A weak moment can be several times too large, and even a large one may not be real."], "caution": "Some of these results are doubtful; see the notes after them.", "values": {"magnetic_order": "ferromagnetic", "kind_of_order_is_decided_in_this_method": true, "net_moment_μB_per_formula_unit": 13.7, "magnetisation_T": 1.04, "site_moments_μB": {"Hf": -0.33, "Nb": 0.05, "Co1": 1.72, "Co2": 1.68, "Co3": 1.7}, "spin_polarisation_at_fermi_level_percent": -41, "with_spin_orbit": {"sizes_of_spin_moments_μB": {"Hf": 0.32, "Co": 1.69}, "net_spin_moment_μB_per_formula_unit": 13.63}, "without_it_on_the_same_k_points": {"sizes_of_spin_moments_μB": {"Hf": 0.33, "Co": 1.69}, "net_spin_moment_μB_per_formula_unit": 13.62}, "list_of_orders": [{"order": "parallel spins", "energy_meV_per_magnetic_atom": 0}, {"order": "spins opposed in none of the Co3–Co3 pairs at 2.38 Å, all of the Co1–Co3 pairs at 2.38 Å, none of the Co2–Co3 pairs at 2.39 Å and none at 2.42 Å", "energy_meV_per_magnetic_atom": 37}, {"order": "spins opposed in none of the Co3–Co3 pairs at 2.38 Å, none of the Co1–Co3 pairs at 2.38 Å, none of the Co2–Co3 pairs at 2.39 Å and all at 2.42 Å", "energy_meV_per_magnetic_atom": 52}]}, "structure": {"cell": {"a": 4.754, "c": 23.519}, "sites": [["Hf", "3a", 0, 0, 0], ["Nb", "6c", 0, 0, 0.1436], ["Co", "3b", 0, 0, 0.5], ["Co", "6c", 0, 0, 0.3327], ["Co", "18h", 0.1663, 0.8337, 0.2493]], "relaxed_in": "r²SCAN", "starting_structure": "a calculated one from the Alexandria database"}, "ground_state": {"method": "r²SCAN", "program": "dft", "energy_above_hull_meV_per_atom": 53}, "notes_on_the_results": {"notes": ["By their coarse meshes of k-points, the list's energies can be several meV off.", "The polarisation is averaged over about 0.1 eV, and is negative since it favours the minority spin.", "The opposed moments on Hf are too small to count in the order's name, and over 0.5 μB they would make it ferrimagnetic.", "This is the lowest state found from 16 collinear starts. The list's distances and energies, per Co, are from rougher runs with fewer k-points, on the structure relaxed from parallel spins. With the two compared states relaxed and with the full k-points, the best other state lies 14.2 meV per Co higher. The list leaves out further states, from +53 up.", "The best other state, which lay at +37 meV per Co in the rougher runs, has relaxed into a structure that differs from the ground state's by a strain of up to 2.3% and shifts of up to 0.10 Å. A start with parallel spins that is relaxed from there reaches no clearly lower form."]}}